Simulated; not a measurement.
{"formula": "SrMgIrZn2", "space_group": "P4/mmm", "property": "orbital make-up of the electronic states", "method": {"name": "r²SCAN, with Löwdin's projections of the states", "program": "our DFT code", "known_error": "In our tests on 61 crystals, our DFT code and VASP agreed within 0.05 eV on a centre and 1 point on a share nine times in ten, but another choice of orbitals often changes a share by 10 to 60% of itself, and typically moves a centre by 0.1 eV, or by 0.3 for an early metal's d and 0.7 for a metal's p."}, "notes": ["Our DFT code projects the states on free atoms' orbitals, made orthogonal by Löwdin's method, and our own script averages over energy, so counts and shares are approximate.", "A shell's centre is the mean energy of the middle 80% of its filled states, over all its element's atoms, and its marks are the means around their 10% and 90% points. Its count includes its share of the bonds, so a formally empty shell has one too.", "In our tests against measurement (in arXiv:1505.05245 and arXiv:2007.11150), r²SCAN put the d states of Zn and Cd 1.6 to 3.2 eV too high.", "Energies are from the Fermi level, and states are counted down to −12 eV, or −17 for Zn 3d. A shell may have gaps between its marks, so its centre is a mean and needn't be a level. Weight in a distant band can pull a mark far out, and the centre too.", "Densities of states are of both spins, and are converged to about 5%, except beside narrow peaks and in dips. Those at the Fermi level are averaged over about 0.1 eV, so beside a steep edge they take in its tail.", "The empty d shell of Sr is projected on for the shares, and not for the counts.", "The d shell of Sr is wide enough to take in part of the neighbours' states, so its weight at the Fermi level can be too high.", "These states are calculated without spin–orbit coupling, which would split Ir 5d."], "caution": "Some of these results are doubtful; see the notes after them.", "values": {"filled_shells": {"Ir 5d": {"electrons_per_atom": 8.8, "centre_eV": -2.49, "lower_mark_eV": -4.0, "upper_mark_eV": -1.6}, "Zn 3d": {"electrons_per_atom": 10.0, "centre_eV": -6.89, "lower_mark_eV": -7.2, "upper_mark_eV": -6.7}}, "states_at_the_fermi_level_per_eV_per_atom": 0.37, "mean_states_per_eV_per_atom_in_ranges_from_the_fermi_level": {"−1.5 to 0 eV": 0.34, "−0.3 to 0 eV": 0.4, "0 to 0.3 eV": 0.31, "0 to 1.5 eV": 0.4}, "shares_at_the_fermi_level_percent": {"Sr 4d": 35, "Ir 5d": 10, "Zn 3d": 1, "the rest": 54}, "states_at_the_fermi_level_per_eV_per_atom_of_its_element": {"Sr 4d": 0.65, "Ir 5d": 0.19, "Zn 3d": 0.01}}, "structure": {"cell": {"a": 4.868, "c": 4.886}, "sites": [["Sr", "1a", 0, 0, 0], ["Mg", "1c", 0.5, 0.5, 0], ["Ir", "1d", 0.5, 0.5, 0.5], ["Zn", "2e", 0, 0.5, 0.5]], "relaxed_in": "r²SCAN", "starting_structure": "a calculated one from the Alexandria database"}, "ground_state": {"method": "r²SCAN", "program": "our DFT code", "energy_above_hull_meV_per_atom": 67, "magnetic_order": "none"}, "notes_on_the_results": {"notes": ["Within 1.5 eV of the Fermi level the density of states, per eV and atom and averaged over about 0.1 eV, is highest (0.67) at +1.05 eV. It stays above half of that from +0.68 to +1.38 eV. Within 1.5 eV of the Fermi level it is lowest (0.22) at +0.35 eV.", "The rest of the states lies in shells that aren't named, such as most elements' outer s, or in no orbital, as between the atoms. At the Fermi level it is so large that the named shells are a poor description. Most metals' empty p shells aren't projected on, so their neighbours' counts and shares take in part of that weight."]}, "run_times": {"this_property": ["Our DFT code, r²SCAN single point with density of states, 2 runs (5 atoms, 7×7×7 k-mesh, 14×14×14 k-mesh for the density of states): 43 to 47 s each on 4 vCPUs (Intel Xeon).", "Of these, the runs added for the analysis of the shells (methods run: r²SCAN) used 2.9 vCPU-minutes.", "Of these, the runs added for the analysis of the Fermi level (methods run: r²SCAN) used 3.1 vCPU-minutes.", "A calculation may also rest on runs that weren't added for it."]}}